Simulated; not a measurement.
{"formula": "Zr2Zn2Sn", "space_group": "Cmmm", "property": "Bader charges", "method": {"name": "r²SCAN, with Bader's analysis of the density", "program": "our DFT code", "known_error": "In our tests on over 100 crystals, our DFT code's and VASP's mean charges of an element differed by 0.01 e in the median, and by about 0.3 e at most, in perchlorates, where our DFT code's match a calculation with all the electrons."}, "notes": ["A Bader charge is not an oxidation state: in a salt it's usually smaller, and in an alloy it also counts how the atoms share the space.", "Our own script averages the atoms' charges, and gives any maximum of the density on a bond between two like atoms of a non-metal or metalloid to those atoms.", "Electrons between the atoms, as in an electride, count as an atom's unless the density has a maximum there.", "The values leave out spin–orbit coupling."], "structure": {"cell": {"a": 4.294, "b": 13.396, "c": 3.274}, "sites": [["Zr", "4i", 0, 0.122, 0], ["Zn", "4j", 0, 0.2965, 0.5], ["Sn", "2c", 0.5, 0, 0.5]], "relaxed_in": "r²SCAN", "starting_structure": "a calculated one from the Alexandria database"}, "values": {"mean_charges_e": {"Zr": 1.16, "Zn": -0.7, "Sn": -0.93}, "mean_basin_volumes_Å3": {"Zr": 16.7, "Zn": 17.2, "Sn": 26.3}}, "ground_state": {"method": "r²SCAN", "program": "our DFT code", "energy_above_hull_meV_per_atom": 53, "magnetic_order": "none"}, "run_times": {"this_property": ["Our DFT code, r²SCAN single point with Bader charges (5 atoms, 972 k-points): 19 s on 4 vCPUs (AMD EPYC)."]}}